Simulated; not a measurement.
{"formula": "Sn3SbAs4", "space_group": "Cmmm", "property": "electric field gradients and quadrupole couplings", "method": {"name": "r²SCAN", "program": "dft", "known_error": "In our tests on 74 crystals, 83 quadrupole couplings of various elements lay typically 10% from the measured ones, and within 25% four times in five, though small ones can be far off."}, "notes": ["The gradients are for atoms at rest. Vzz is the tensor's principal value of largest size. A coupling is the size of eQVzz/h, for the isotope's tabulated quadrupole moment Q (Stone, IAEA, INDC(NDS)-0833, 2021). A site's number counts its element's sites in the structure's order.", "Spin–orbit coupling is left out, which can move the gradients at and beside Sn and Sb. In our tests it moved some heavy elements' by next to nothing, and Bi's in Bi₂Se₃ by over half."], "caution": "Some of these results are doubtful; see the notes after them.", "values": {"sites": {"Sn1": {"Vzz_1e21_V_per_m2": null}, "Sn2": {"Vzz_1e21_V_per_m2": null}, "Sb": {"Vzz_1e21_V_per_m2": null}, "As1": {"Vzz_1e21_V_per_m2": -2.4, "asymmetry": 0.1, "Vzz_axis": "along b (towards a neighbouring Sn)", "isotope": "75As", "quadrupole_coupling_size_MHz": 18.1, "highest_NQR_line_MHz": 9.04}, "As2": {"Vzz_1e21_V_per_m2": 2.44, "asymmetry": 0.05, "Vzz_axis": "along b (along its bonds to Sb and Sn)", "isotope": "75As", "quadrupole_coupling_size_MHz": 18.4, "highest_NQR_line_MHz": 9.19}}}, "structure": {"cell": {"a": 8.166, "b": 11.523, "c": 4.08}, "sites": [["Sn", "2a", 0, 0, 0], ["Sn", "4f", 0.25, 0.25, 0.5], ["Sb", "2b", 0.5, 0, 0], ["As", "4h", 0.2489, 0, 0.5], ["As", "4i", 0, 0.2498, 0]], "relaxed_in": "r²SCAN", "starting_structure": "a calculated one from the Alexandria database"}, "ground_state": {"method": "r²SCAN", "program": "dft", "energy_above_hull_meV_per_atom": 51, "magnetic_order": "none"}, "notes_on_the_results": {"notes": ["In 10²¹ V/m², Vzz comes out as +0.12 (asymmetry 0.11) at Sn1, −0.27 (asymmetry 0.59) at Sn2 and +0.34 (asymmetry 0.00) at Sb. That isn't given as a value, since it changes much with the k-points.", "At As1, a coarser mesh of k-points changes the gradient by 18%.", "By Löwdin's projections, As1's p orbital along the axis of Vzz holds 1.20 electrons, and the two across it 1.18 each on average; As2's p orbital along the axis of Vzz holds 1.17 electrons, and the two across it 1.21 each on average. These counts move charge from anions to cations, so they compare only between sites with like neighbours, and to about 0.03 electron. In our tests an imbalance of under 0.2 electron followed the gradient poorly."]}, "run_times": {"this_property": ["r²SCAN single point with electric field gradients, 2 runs (8 atoms): 13 s (960 k-points) and 21 s (2,000 k-points) on 16 vCPUs (AMD EPYC).", "r²SCAN single point (8 atoms, 432 k-points): 24 s on 4 vCPUs (AMD EPYC).", "Together these used 11 vCPU-minutes."]}}